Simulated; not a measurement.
{"formula": "SrYCuSe3", "space_group": "Pnma", "property": "band gap", "method": {"name": "HSE06, without phonons or spin–orbit coupling, but for the values that name the coupling", "program": "dft", "known_error": "In our tests on 80 compounds of Cu or Ag, HSE06 missed the measured gap by 0.35 eV on average, and was usually too narrow."}, "values": {"band_gap_eV": 1.93, "gap_type": "direct", "valence_top_at": "Γ", "conduction_bottom_at": "Γ", "least_direct_gap_eV": 1.93, "band_gap_with_spin_orbit_eV": 1.88}, "structure": {"cell": {"a": 10.65, "b": 4.084, "c": 13.552}, "sites": [["Sr", "4c", 0.2287, 0.25, 0.0009], ["Y", "4c", 0.4839, 0.25, 0.2441], ["Cu", "4c", 0.2626, 0.25, 0.7225], ["Se", "4c", 0.0859, 0.25, 0.6084], ["Se", "4c", 0.2369, 0.25, 0.3283], ["Se", "4c", 0.4487, 0.25, 0.6158]], "relaxed_in": "r²SCAN", "starting_structure": "a calculated one from the Open Quantum Materials Database"}, "ground_state": {"method": "r²SCAN", "program": "dft", "energy_above_hull_meV_per_atom": 0, "band_gap_eV": 1.35, "magnetic_order": "none"}, "notes_on_the_results": {"notes": ["The gap with spin–orbit coupling is HSE06's, less the 0.05 eV that the coupling takes from the gap in r²SCAN on this structure."]}, "run_times": {"this_property": ["HSE06 single point with band energies (24 atoms, 32 k-points, bands at 1 k-point): 88 s on 32 vCPUs (Intel Xeon).", "r²SCAN+SOC single point with band energies (24 atoms, 20 k-points, with a search for the band edges over many further k-points): 81 s on 16 vCPUs (Intel Xeon).", "Together these used 69 vCPU-minutes.", "Of these, the runs added for a study of the band edges with spin–orbit coupling (methods run: r²SCAN+SOC) used 22 vCPU-minutes.", "A calculation may also rest on runs that weren't added for it."]}}